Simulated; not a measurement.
{"formula": "Y4ScTe5", "space_group": "I4/mmm", "property": "Bader charges", "method": {"name": "r²SCAN+rVV10, with Bader's analysis of the density", "program": "our DFT code", "known_error": "In our tests on over 100 crystals, our DFT code's and VASP's mean charges of an element differed by 0.01 e in the median, and by about 0.3 e at most, in perchlorates, where our DFT code's match a calculation with all the electrons."}, "notes": ["Sites are numbered by element in the order of the structure's list, and are given only where an element's atoms differ by 0.05 e or more.", "A Bader charge is not an oxidation state: in a salt it's usually smaller, and in an alloy it also counts how the atoms share the space.", "Our own script averages the atoms' charges, and gives any maximum of the density on a bond between two like atoms of a non-metal or metalloid to those atoms.", "Electrons between the atoms, as in an electride, count as an atom's unless the density has a maximum there.", "The values leave out spin–orbit coupling."], "structure": {"cell": {"a": 4.246, "c": 31.292}, "sites": [["Y", "4e", 0, 0, 0.1878], ["Y", "4e", 0, 0, 0.3928], ["Sc", "2a", 0, 0, 0], ["Te", "2b", 0, 0, 0.5], ["Te", "4e", 0, 0, 0.0912], ["Te", "4e", 0, 0, 0.293]], "relaxed_in": "r²SCAN+rVV10", "starting_structure": "a calculated one from the Alexandria database"}, "values": {"mean_charges_e": {"Y": 1.57, "Sc": 1.57, "Te": -1.57}, "charges_of_unlike_sites_e": {"Te1": -1.4, "Te2": -1.67, "Te3": -1.55}, "mean_basin_volumes_Å3": {"Y": 17.6, "Sc": 12.7, "Te": 39.8}}, "ground_state": {"method": "r²SCAN+rVV10", "program": "our DFT code", "energy_above_hull_meV_per_atom": 46, "magnetic_order": "none"}, "run_times": {"this_property": ["Our DFT code, r²SCAN+rVV10 single point with Bader charges (10 atoms, 324 k-points): 39 s on 4 vCPUs (AMD EPYC)."]}}